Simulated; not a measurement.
{"formula": "Ba4O3F2", "space_group": "C2/m", "property": "lattice thermal conductivity", "of": {"temperature_K": 600}, "method": {"name": "the phonons' Boltzmann equation with three-phonon, four-phonon and isotope scattering, and wave-like tunnelling between branches, on forces from r²SCAN", "program": "The DFT code, phono3py 4.13 and FourPhonon 1.3, with our own scripts for the force constants", "known_error": "In our tests near 300 K, some in PBEsol, crystals that were too anharmonic for this method or had imaginary modes came out at 0.3 to 4 times the measured value."}, "notes": ["The crystal is taken as perfectly ordered, and any mixing of its elements on one kind of site, as in a solid solution, would usually lower the conductivity, and greatly if their masses differ widely.", "An element's sites are numbered in the order in which the structure lists them.", "Wavevectors q are in the reciprocal axes of the conventional cell.", "The remaining notes are on the crystal's structure and ground state.", "The gap in r²SCAN is typically 20 to 30% too narrow, by our tests."], "caution": "Some of these results are doubtful; see the notes after them.", "values": {"conductivity_W_per_m_K": null}, "structure": {"cell": {"a": 13.149, "b": 3.882, "c": 9.948, "beta": 123.81}, "sites": [["Ba", "4i", 0.2326, 0, 0.2945], ["Ba", "4i", 0.4108, 0, 0.1117], ["O", "2a", 0, 0, 0], ["O", "4i", 0.2096, 0, 0.8254], ["F", "4i", 0.3627, 0, 0.6178]], "relaxed_in": "r²SCAN", "starting_structure": "a calculated one from the Alexandria database"}, "ground_state": {"method": "r²SCAN", "program": "dft", "energy_above_hull_meV_per_atom": 60, "magnetic_order": "none"}, "notes_on_the_results": {"notes": ["The conductivity isn't settled, since at 600 K the calculated widths of its phonons are on average 17.0% of their frequencies, counting none as over 100%, and we trust this perturbation theory only up to 8%. Without four-phonon scattering, whose calculated rates are unsure once they are so high, the mean width would be 10.9%. The fitted force constants give no imaginary phonon.", "The solution itself came to 0.92 W/(m K), as a mean over directions. That and the figures below may be far off, and count as no values. In our tests, crystals that were too anharmonic mostly came out at 0.4 to 0.9 times their measured conductivities, but CuI at 4 times. The force constants were fitted to the forces in 158 randomly displaced supercells, with Born charges found by perturbation theory with r²SCAN.", "By direction, the solution came to 0.83 W/(m K) along a, 1.16 along b and 0.86 along c, and its principal values are 0.70, 0.89 and 1.16. The lowest lies 22° from the normal to b and c.", "The heat capacity is 1.73 MJ/(m³ K). In displacements as large as classical thermal motion's, the cubic forces are 30% of the harmonic ones. The strongest bonds set that figure, which says little of a loosely held atom. Over all the modes, most of which carry little heat, the phonons' widths are on average 17.0% of their frequencies, and would be 10.9% without four-phonon scattering. Four-phonon collisions make 25% of the scattering of those that carry the heat.", "Half of the heat is carried by phonons below 41 cm⁻¹, and nine tenths below 172, in a spectrum that reaches 409. Half is carried by free paths of over 3.7 nm, in modes that hold 1.7% of the heat capacity. Half is carried by phonons that are faster than 1.8 km/s, and half by those that live longer than 2.0 ps. These medians follow whichever modes still carry the heat, so more scattering can raise them.", "By frequency, in steps of 50 cm⁻¹ from zero, the shares of the heat are 56, 28, 6, 1, 1, 2 and 3%, with 3% above 350. By branch, counted from the lowest at each wavevector, the first 6 carry 21, 22, 17, 6, 4 and 5%, and the other 21 together 25%.", "These are the 8 modes with the largest shares of the heat on this mesh of 1,050 wavevectors, each with its number of equivalent wavevectors, its frequency, speed and lifetime, and their joint share: branch 2 at q = (0, 0, 1/7), ×2, 10 cm⁻¹, 1.7 km/s, 88 ps, 2.9%; branch 3 at q = (1/5, 0, 0), ×2, 22 cm⁻¹, 3.6 km/s, 18 ps, 2.7%; branch 3 at q = (1/5, 0, −1/7), ×2, 23 cm⁻¹, 4.0 km/s, 14 ps, 2.6%; branch 1 at q = (0, 1/15, 0), ×2, 10 cm⁻¹, 1.8 km/s, 61 ps, 2.5%; branch 2 at q = (1/5, 1/15, 0), ×4, 19 cm⁻¹, 2.2 km/s, 17 ps, 1.8%; branch 2 at q = (1/5, 1/15, −1/7), ×4, 18 cm⁻¹, 2.2 km/s, 16 ps, 1.6%; branch 1 at q = (0, 0, 1/7), ×2, 9 cm⁻¹, 1.6 km/s, 46 ps, 1.4%; branch 3 at q = (0, 0, 1/7), ×2, 23 cm⁻¹, 4.0 km/s, 6.7 ps, 1.2%. The modes nearest Γ also stand for the longer waves that the mesh misses, so their shares, and those of the lowest frequencies, depend on the mesh. The four-phonon rates are sampled at random, so the lifetime and share of a mode that is scattered mostly that way can be far off.", "It would be 23% higher without four-phonon scattering, the same with one isotope of each element, and the same by relaxation times, which treat every collision as resisting the flow. Tunnelling between modes gives 38% of it, or 0.35 W/(m K), which is left out of the shares of the heat above. Our own correction for the longest sound waves, which phono3py's mesh samples poorly, gives 7% of the conductivity. In grains of 100 nm, whose walls scatter every phonon, it is 0.84 W/(m K), or 91% as much. That includes 0.35 W/(m K) of tunnelling, which was calculated again with the walls' scattering added to the modes' widths. Of the heat in those grains, tunnelling aside, half is carried below 50 cm⁻¹ and nine tenths below 214, and the lowest three branches carry 54%. With tunnelling, the conductivity within such a grain is 0.76 W/(m K) along a, 1.09 along b and 0.77 along c. Tunnelling isn't calculated again for the mean values without four-phonon scattering and with one isotope of each element, but is held at 0.35 W/(m K).", "By the fitted force constants, the lowest optical mode at Γ is 50 cm⁻¹, with 97% of its kinetic energy on Ba (68% on Ba1 and 29% on Ba2); and the lowest mode of the waves that double the cell, at q = (0, 0, 1/2), is 24 cm⁻¹, moving the atoms mostly along b, with 92% of its kinetic energy on Ba (64% on Ba2 and 28% on Ba1). Under 40 cm⁻¹ the fit can be off by tens of cm⁻¹, and can hide a weak instability. A mode can be low because its atoms are heavy, so these shares needn't show which atom is held most loosely.", "At 600 K its phonons are strongly damped. Heat then also shifts their frequencies, which is left out, and can change the value by a third or more.", "A separate calculation of its harmonic spectrum, by frozen waves, found no imaginary mode at its own wavevectors."]}, "run_times": {"this_property": ["Drawing of randomly displaced supercells: 2 s on 4 vCPUs (AMD EPYC).", "r²SCAN single point, 146 runs: from 12 s (36 atoms, 4 k-points) to 26 s (36 atoms, 8 k-points) on 4 vCPUs (AMD EPYC), summing to 41 min.", "r²SCAN single point, 16 runs (45 atoms): from 8 s (6 k-points) to 12 s (8 k-points) on 16 vCPUs (AMD EPYC), summing to 2.7 min.", "r²SCAN DFPT permittivity and Born charges with their ground state (9 atoms, 48 k-points, further k-points of its own for the field's response): 10 s on 16 vCPUs (AMD EPYC).", "phono3py and FourPhonon, phonon Boltzmann transport with three-phonon scattering and randomly sampled four-phonon processes, after a fit of force constants to given forces (9 atoms, 1,050 three-phonon q-points): 4.9 min on 16 vCPUs (Intel Xeon).", "Together these used 4.8 vCPU-hours."]}}